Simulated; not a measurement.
{"title": "N in place of P, by its depth in H-covered InP(001)-2×2", "sort": "surface segregation", "process": "epitaxy on InP from the vapour, or its doping, pretreatment or contamination", "equation": "N (deep) + P (shallow) → N (shallow) + P (deep)", "surface": "H-covered InP(001)-2×2: rows of P dimers. One atom of each dimer bears H.", "series": [{"series": "surface segregation, as the dopant changes (its sublattice: anion sites; crystal: InP; face: (001)-2×2; cover: H)", "what_changes": "the dopant", "here": "N"}, {"series": "surface segregation, as the crystal changes (dopant: N; its sublattice: anion sites; face: (001)-2×2; cover: H)", "what_changes": "the crystal", "here": "InP"}], "method": {"slab": "The slab has 15 atomic layers, and was built at the bulk's r²SCAN+rVV10 lattice constants. Its lowest two layers are held, as is the underside's ending of H on three dangling bonds in four. The top's reconstruction and cover were chosen, and weren't tested against others. The dopant was relaxed from the lattice's sites. No other form, such as an interstitial, was searched for. For this record DFT relaxed all but the 28 held atoms of the slab's 136 (In₅₆P₆₃NH₁₆), in a periodic cell of 11.77 by 11.77 Å at 90° (1.39 nm²) that is 35 Å high.", "dft": "Plane-wave PAW DFT in our DFT code, with a cutoff of 510 eV (around which the plane waves fade out), a 2×2 mesh of k-points shifted from Γ by 0.5 and 0.5 of a step, Gaussian smearing of 0.02 eV and a dipole correction. Structures were converged on r²SCAN+rVV10's own forces, to 0.03 eV/Å unless a doubt says otherwise, by our optimiser, in which a learned potential only chooses the next point. Each energy is then a single point with a search for lower electronic states, magnetic ones included. The values in HSE06-D3(BJ), rev-vdW-DF2, RPBE and ωB97M-V are such single points on r²SCAN+rVV10's structures, and not those methods' own minima or saddles. RPBE has no dispersion term, so can put a state that dispersion binds, as it does a large adsorbed molecule, far too high.", "search": "Each slab was relaxed by DFT from the built lattice, with no search for rebuilt forms, so a lower form may exist."}, "known_errors": ["This sort of step missed our check against measurements. Against 6 measured segregation enthalpies on Si(001) and Ge(001), r²SCAN+rVV10 was off by 0.29 eV on average (53% of their mean size), and too low in 4. On the same structures the error was 0.30 eV (53%) in HSE06-D3(BJ), 0.26 eV (47%) in rev-vdW-DF2, 0.28 eV (51%) in RPBE. Of 9 differences over 0.3 eV between those cases, r²SCAN+rVV10 had the right sign in 8, and was off by 0.39 eV (72%) on average. The references are all one laboratory's, from growth that may not have reached equilibrium, and no compound was checked.", "On our structures, mostly of non-metals, VASP's single points repeated 133 of r²SCAN+rVV10's barriers to 0.008 eV on average (1% of their mean size), and 159 reaction energies to 0.012 eV (1%). A finer k-mesh moved such values by under 0.01 eV on average (under 1%), and by 0.17 eV at most.", "Segregation energies can depend more on the k-mesh than that average, where the dopant gives a carrier. A dopant can also give its carrier to the surface's own states, and its energy then needn't have levelled off by the deep reference's layer.", "Energies are electronic ones, extrapolated to no smearing, with no zero-point, thermal or entropy terms and no spin–orbit coupling. They hold for this slab and coverage, and the slab's size wasn't varied for this case."], "values": [{"quantity": "segregation energy to the top atomic layer (a covered site)", "definition": "The neutral slab's energy with the N atom there, less that with it in the ninth atomic layer, so it's negative where the shallower site is favoured. There is one N atom to 139 Å² of the face, so neither state is the dilute bulk's. Where a layer has several such sites, the lowest counts. In a covered site the N atom starts bonded to that site's H.", "eV": {"r²SCAN+rVV10": -0.61, "HSE06-D3(BJ)": -0.74, "rev-vdW-DF2": -0.64, "RPBE": -0.72, "ωB97M-V": -0.66}, "agreement": "The slab's 4 methods with dispersion agree on the sign, and span 0.13 eV, or 21% of r²SCAN+rVV10's value. RPBE, without dispersion, has the same sign as r²SCAN+rVV10."}, {"quantity": "segregation energy to the top atomic layer (a threefold site next to one anion)", "definition": "As for the value before, at this site.", "eV": {"r²SCAN+rVV10": -0.26, "HSE06-D3(BJ)": -0.38, "rev-vdW-DF2": -0.21, "RPBE": -0.28, "ωB97M-V": -0.26}, "agreement": "The slab's 4 methods with dispersion agree on the sign, and span 0.17 eV, or 65% of r²SCAN+rVV10's value. RPBE, without dispersion, has the same sign as r²SCAN+rVV10."}, {"quantity": "segregation energy to the third atomic layer", "definition": "As for the value before, at this site.", "eV": {"r²SCAN+rVV10": -0.55, "HSE06-D3(BJ)": -0.57, "rev-vdW-DF2": -0.46, "RPBE": -0.48, "ωB97M-V": -0.61}, "agreement": "The slab's 4 methods with dispersion agree on the sign, and span 0.15 eV, or 27% of r²SCAN+rVV10's value. RPBE, without dispersion, has the same sign as r²SCAN+rVV10."}, {"quantity": "segregation energy to the fifth atomic layer", "definition": "As for the value before, at this site.", "eV": {"r²SCAN+rVV10": -0.03, "HSE06-D3(BJ)": -0.03, "rev-vdW-DF2": -0.03, "RPBE": -0.03, "ωB97M-V": -0.03}, "agreement": "The slab's 4 methods with dispersion agree on the sign, and span 0.00 eV."}, {"quantity": "segregation energy to the seventh atomic layer", "definition": "As for the value before, at this site.", "eV": {"r²SCAN+rVV10": -0.14, "HSE06-D3(BJ)": -0.16, "rev-vdW-DF2": -0.12, "RPBE": -0.1, "ωB97M-V": -0.17}, "agreement": "The slab's 4 methods with dispersion agree on the sign, and span 0.05 eV, or 36% of r²SCAN+rVV10's value. RPBE, without dispersion, has the same sign as r²SCAN+rVV10."}], "states": {"about": "All of these are r²SCAN+rVV10's, unless a key names another method. An atom's number is its place in the cell, and a bonded neighbour is any atom within about 1.3 times the sum of the covalent radii, which at a saddle can be a mere contact. Bader's charges are left out where their basins were doubtful, and on a slab with covalent bonds between like atoms, where their signs can mislead. Löwdin's are on another scale, and are too positive by the electrons that their orbitals miss, as their mean shows. A slab's gap and edges are those of the whole thin slab at its k-points, surface states and underside included, so they aren't the material's own. Those points omit Γ, so they can overstate even the slab's gap, and serve only to compare states. The dipole is the whole cell's, and is positive where its positive end is on top.", "each": [{"state": "N in the top atomic layer (a covered site)", "formula": "In₅₆P₆₃NH₁₆", "forms_relaxed_by_dft": 1, "bonded_neighbours_Å": {"N4": "H135 1.02, P5 1.84, In12 2.33, In14 2.33"}, "loewdin_charges_e": {"N4": -0.74, "mean of all atoms": 0.03}, "gap_eV": {"r²SCAN+rVV10": 1.5, "HSE06-D3(BJ)": 1.93}, "band_edges_from_the_vacuum_eV": {"r²SCAN+rVV10": {"highest_filled": -5.12, "lowest_empty": -3.61}, "HSE06-D3(BJ)": {"highest_filled": -5.36, "lowest_empty": -3.43}}, "dipole_e_Å": -0.17, "positions_Å": "N4 6.67 5.20 26.88; P5 5.43 6.44 27.43; In12 5.75 3.25 25.98; In14 8.61 6.12 25.98; H135 6.99 4.87 27.80"}, {"state": "N in the top atomic layer (a threefold site next to one anion)", "formula": "In₅₆P₆₃NH₁₆", "forms_relaxed_by_dft": 1, "bonded_neighbours_Å": {"N5": "P4 1.68, In16 2.16, In13 2.16"}, "loewdin_charges_e": {"N5": -0.87, "mean of all atoms": 0.03}, "gap_eV": {"r²SCAN+rVV10": 1.44, "HSE06-D3(BJ)": 1.86}, "band_edges_from_the_vacuum_eV": {"r²SCAN+rVV10": {"highest_filled": -5.0, "lowest_empty": -3.56}, "HSE06-D3(BJ)": {"highest_filled": -5.24, "lowest_empty": -3.37}}, "dipole_e_Å": -0.12, "positions_Å": "P4 6.36 5.51 27.07; N5 5.20 6.67 26.75; In13 3.34 5.89 25.96; In16 5.98 8.53 25.96"}, {"state": "N in the third atomic layer", "formula": "In₅₆P₆₃NH₁₆", "forms_relaxed_by_dft": 2, "bonded_neighbours_Å": {"N19": "In30 2.18, In27 2.18, In12 2.22, In13 2.22"}, "loewdin_charges_e": {"N19": -0.84, "mean of all atoms": 0.03}, "gap_eV": {"r²SCAN+rVV10": 1.42, "HSE06-D3(BJ)": 1.87}, "band_edges_from_the_vacuum_eV": {"r²SCAN+rVV10": {"highest_filled": -5.08, "lowest_empty": -3.65}, "HSE06-D3(BJ)": {"highest_filled": -5.32, "lowest_empty": -3.45}}, "dipole_e_Å": -0.2, "positions_Å": "In12 5.58 3.19 25.71; In13 3.34 5.73 25.71; N19 4.46 4.46 24.27; In27 3.17 3.19 23.06; In30 5.76 5.73 23.06"}, {"state": "N in the fifth atomic layer", "formula": "In₅₆P₆₃NH₁₆", "forms_relaxed_by_dft": 2, "bonded_neighbours_Å": {"N36": "In30 2.22, In44 2.23, In46 2.23, In28 2.25"}, "loewdin_charges_e": {"N36": -0.81, "mean of all atoms": 0.03}, "gap_eV": {"r²SCAN+rVV10": 1.27, "HSE06-D3(BJ)": 1.69}, "band_edges_from_the_vacuum_eV": {"r²SCAN+rVV10": {"highest_filled": -5.08, "lowest_empty": -3.81}, "HSE06-D3(BJ)": {"highest_filled": -5.31, "lowest_empty": -3.62}}, "dipole_e_Å": -0.21, "positions_Å": "In28 8.68 3.18 23.01; In30 6.11 5.75 22.70; N36 7.46 4.40 21.57; In44 6.16 3.11 20.30; In46 8.75 5.71 20.30"}, {"state": "N in the seventh atomic layer", "formula": "In₅₆P₆₃NH₁₆", "forms_relaxed_by_dft": 2, "bonded_neighbours_Å": {"N50": "In60 2.22, In44 2.22, In42 2.22, In58 2.22"}, "loewdin_charges_e": {"N50": -0.81, "mean of all atoms": 0.03}, "gap_eV": {"r²SCAN+rVV10": 1.4, "HSE06-D3(BJ)": 1.83}, "band_edges_from_the_vacuum_eV": {"r²SCAN+rVV10": {"highest_filled": -5.08, "lowest_empty": -3.68}, "HSE06-D3(BJ)": {"highest_filled": -5.32, "lowest_empty": -3.49}}, "dipole_e_Å": -0.2, "positions_Å": "In42 8.67 0.26 19.92; In44 6.14 2.78 19.92; N50 7.40 1.52 18.59; In58 6.12 0.23 17.32; In60 8.69 2.81 17.32"}, {"state": "N in the ninth atomic layer", "formula": "In₅₆P₆₃NH₁₆", "forms_relaxed_by_dft": 2, "bonded_neighbours_Å": {"N68": "In60 2.23, In78 2.23, In76 2.23, In62 2.24"}, "loewdin_charges_e": {"N68": -0.81, "mean of all atoms": 0.03}, "gap_eV": {"r²SCAN+rVV10": 1.33, "HSE06-D3(BJ)": 1.76}, "band_edges_from_the_vacuum_eV": {"r²SCAN+rVV10": {"highest_filled": -5.08, "lowest_empty": -3.74}, "HSE06-D3(BJ)": {"highest_filled": -5.32, "lowest_empty": -3.55}}, "dipole_e_Å": -0.2, "positions_Å": "In60 8.70 3.17 16.94; In62 6.11 5.75 17.01; N68 7.39 4.47 15.69; In76 6.10 3.17 14.41; In78 8.68 5.78 14.41"}]}, "run_times": ["r²SCAN+rVV10 relaxation in our DFT code, with the learned potential PET-MAD choosing the steps, 10 runs (136 atoms): 146 to 812 s each on 16 vCPUs (AMD EPYC, Intel Xeon).", "r²SCAN+rVV10 single point in our DFT code, with a search for lower electronic states, 10 runs (136 atoms): 214 to 894 s each on 16 vCPUs (AMD EPYC, Intel Xeon).", "rev-vdW-DF2 single point in our DFT code, with a search for lower electronic states, 6 runs (136 atoms): 241 to 512 s each on 16 vCPUs (Intel Xeon, Intel Xeon 6975P-C).", "RPBE single point in our DFT code, with a search for lower electronic states, 6 runs (136 atoms): 148 to 466 s each on 16 vCPUs (AMD EPYC, Intel Xeon).", "HSE06-D3(BJ) single point in our DFT code, with a search for lower electronic states, 6 runs (136 atoms): 33 to 34 s each on one H100.", "ωB97M-V single point in our DFT code, with a search for lower electronic states, 6 runs (136 atoms): 115 to 126 s each on one H100."]}